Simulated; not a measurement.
{"property": "migration barrier of a dopant or an impurity", "host": "Ge", "host_structure": "diamond-cubic", "guest": "Si", "defect": "interstitial Si", "charge": 0, "unpaired_electrons": 0, "choice_of_charge": "A rough first look in r²SCAN tried the charges +4, +2 and 0, and set aside +4, for which it had no lowest form that held its carriers. This one was taken as the lowest of the rest over part of the gap. It needn't be the stable one at a given Fermi level.", "definition": "The highest point of the lowest path that was found on which the guest can travel without end in at least one direction, counted from the defect's lowest form (a form is a relaxed local minimum), at a fixed charge and spin. As for diffusion in equilibrium, the path needn't pass through that form, though a guest that starts there has to get out of it first. The guest may take a host atom's site while that atom stays beside it (within 3.3 Å for the lowest form, unless the path has a lower one, and about 4.7 Å on the way, or 0.3 Å more in the larger cell). It leaves out the energy to form the defect, and any trapping at others.", "method": "Plane-wave PAW DFT in our DFT code, on the host's r²SCAN lattice, with the supercell fixed and all atoms free. Forms were relaxed from many starts and joined by climbing-image elastic bands, in r²SCAN at 420 eV, in 64 sites with 2×2×2 k-points. The search then went on from its low forms and hops in 216 sites with one mean-value k-point. In all it took 159 relaxations and 107 bands in r²SCAN. r²SCAN's barrier is from single points on the deciding structures, at 520 eV with 2×2×2 k-points. HSE06's adds to each of those the change from r²SCAN to HSE06 in the 64-site cell, where both relaxed the forms and the bands. HSE06 had no search of its own. The barrier has no spin polarisation. Single points at 420 eV, with the searches' k-points, then tested the lowest form and the highest saddle against r²SCAN's triplet and, if that lay under 2.5 eV above, against a start with opposite spins. Warnings about magnetism can come from those. There is no zero-point, thermal, spin–orbit or added dispersion term.", "known_errors": "Against measured barriers of interstitials, r²SCAN missed 13 in covalent semiconductors, mostly silicon, by 0.11 eV on average (at worst 0.75 too low); 5 of H, Li and He in TiO₂, SnO₂ and In₂O₃ by 0.42 eV on average (at worst 1.15 too low); and 10 loosely measured ones, most in nitrides, by 0.43 eV on average (at worst 1.15 too low). HSE06 did about as well. None was of a halogen or in HfO₂, ZrO₂ or Al₂O₃, and a measured barrier can include trapping or be along a harder direction. The search can miss a lower form or path. A second one, with other random starts and twice the effort, moved 3 of 97 barriers by over 0.1 eV. VASP, on the same structures, came within 0.02 eV of 18 r²SCAN barriers of closed-shell defects in hosts with a gap, on average, and 0.11 at worst.", "migration_barrier_eV": {"r2SCAN": 0.56, "HSE06": 0.63}, "r2SCAN_barrier_is_for_travel": "in all three dimensions", "directions": {"about": "These are r²SCAN's as relaxed, and those by extent count from form A. Directions and planes are in the conventional cell, and stand for their equivalents, which together may span more dimensions than one path does. All but the lowest had a lighter search, and so are upper bounds.", "r2SCAN_barriers_by_extent_of_travel_eV": {"in all three dimensions": 0.54}, "if_it_never_rests_on_a_host_site": {"r2SCAN_barrier_eV": 0.35, "from_a_form_whose_r2SCAN_energy_is_eV": 0.2, "which_is": "Si between the sites, with a displaced Ge atom 2.5 Å from it. Nearest to the guest are 4 Ge at 2.37 to 2.55 Å."}}, "path": {"about": "Structures and energies here are r²SCAN's as relaxed, before the final single points, and energies count from form A. A letter stands for all of a form's copies by symmetry, and a hop may be taken either way. Up to five of the lowest forms are listed, with those on the path. Other atoms than those named may lie well off their sites. A hop's end can differ from its form's energy, since with few k-points the copies do, and since nearly alike structures count as one form.", "forms": {"A": {"r2SCAN_energy_eV": 0.0, "is": "Si on a site of Ge, with a displaced Ge atom 3.0 Å from it. Nearest to the guest are 4 Ge at 2.38 to 2.44 Å and 1 Ge at 2.95 Å."}, "B": {"r2SCAN_energy_eV": 0.03, "is": "Si on a site of Ge, with a displaced Ge atom 2.6 Å from it. Nearest to the guest are 5 Ge at 2.41 to 2.57 Å."}, "C": {"r2SCAN_energy_eV": 0.2, "is": "Si between the sites, with a displaced Ge atom 2.5 Å from it. Nearest to the guest are 4 Ge at 2.37 to 2.55 Å."}, "D": {"r2SCAN_energy_eV": 0.25, "is": "Si on a site of Ge, with a displaced Ge atom 2.5 Å from it. Nearest to the guest are 5 Ge at 2.42 to 2.53 Å."}, "E": {"r2SCAN_energy_eV": 0.37, "is": "Si on a site of Ge, with a displaced Ge atom 2.9 Å from it. Nearest to the guest are 4 Ge at 2.41 to 2.50 Å and 1 Ge at 2.92 Å."}, "F": {"r2SCAN_energy_eV": 0.49, "is": "Si between the sites. Nearest to the guest are 6 Ge at 2.46 to 2.48 Å."}}, "hops": [{"hop": 1, "between": ["C", "F"], "largest_moves": "Ge by 1.4 Å and Si by 1.3 Å", "r2SCAN_energies_along_it_eV": [0.27, 0.38, 0.54, 0.52, 0.54, 0.52], "is_the_highest": true}], "a_sequence_of_hops_that_repeats": [1, 1], "at_the_highest_saddle": "Nearest to the guest are 3 Ge at 2.34 to 2.41 Å and 3 Ge at 2.63 to 2.70 Å.", "r2SCAN_top_of_the_lowest_path_found_that_passes_through_A_as_relaxed_eV": 0.55}, "r2SCAN_as_relaxed_by_sites_in_the_supercell_eV": {"64": 0.58, "216": 0.54, "64, for the larger cell's form and saddle": 0.67}, "structures": {"about": "The cells are the host's r²SCAN ones. The atoms are those within 4.5 Å of the guest, in Å from it, as r²SCAN relaxed them. The saddle needn't lie beside the lowest form.", "space_group": "Fd-3m (227)", "conventional_cell_ang": [[5.675, 0.0, 0.0], [0.0, 5.675, 0.0], [0.0, 0.0, 5.675]], "supercell_ang": [[0.0, -17.025, 0.0], [-17.025, 0.0, 0.0], [0.0, 0.0, -17.025]], "lowest_form": ["Si 0.00 0.00 0.00", "Ge -1.39 1.39 -1.34", "Ge 1.39 -1.39 -1.42", "Ge 1.43 1.35 1.44", "Ge -1.35 -1.43 1.44", "Ge 2.00 -2.00 0.86", "Ge 0.07 2.77 -2.77", "Ge -2.77 -0.07 -2.77", "Ge -2.79 2.79 0.07", "Ge 2.90 2.77 0.07", "Ge -2.77 -2.90 0.07", "Ge 0.06 2.77 2.90", "Ge -2.77 -0.06 2.90", "Ge 2.91 -0.06 -2.79", "Ge 0.06 -2.91 -2.79", "Ge 2.87 0.00 2.94", "Ge 0.00 -2.87 2.94"], "highest_saddle": ["Si 0.00 0.00 0.00", "Ge -2.10 0.73 -0.73", "Ge -0.21 2.31 0.65", "Ge -0.21 -0.65 -2.31", "Ge 1.17 0.81 2.21", "Ge 1.17 -2.21 -0.81", "Ge 2.53 -0.65 0.66", "Ge -1.73 -1.99 1.99", "Ge -3.40 -0.70 0.70", "Ge -0.33 -3.51 0.63", "Ge -0.33 -0.63 3.51", "Ge 1.15 0.80 -3.69", "Ge 1.15 3.69 -0.80", "Ge 2.51 2.19 -2.19", "Ge 3.93 0.77 -0.77"]}, "warnings_in_any_run_including_those_set_aside": {"cutoff_below_recommended": "The cutoff of 420 eV is below the recommended 500 eV.", "neb_end_point": "The first end point has a residual force of 0.0918 eV/Å, so the barrier from this end point is underestimated.", "lost_moment": "An atom or the cell lost its initial magnetic moment.", "gap_may_close": "At the last end point: The band gap may be spurious or overestimated because this calculation uses exact exchange with too few k-points."}, "run_times": ["a first look at one charge, with several r²SCAN relaxations side by side, in our DFT code (65 atoms): 786 s on 16 vCPUs (AMD EPYC).", "a stretch of the search, which is many r²SCAN relaxations and elastic bands, in our DFT code, 9 runs (65 atoms): 1,496 to 6,745 s each on 16 vCPUs (AMD EPYC).", "r²SCAN single point, in our DFT code, 2 runs (65 atoms): 62 to 78 s each on 16 vCPUs (AMD EPYC).", "a stretch of the search, which is many r²SCAN relaxations and elastic bands, in our DFT code, 3 runs (217 atoms): 1,603 to 7,837 s each on 32 vCPUs (AMD EPYC).", "r²SCAN single point, at the higher cutoff and on the finer mesh, in our DFT code, 7 runs (217 atoms): 469 to 575 s each on 16 vCPUs (AMD EPYC).", "relaxations in r²SCAN and then in HSE06, in our DFT code, 3 runs (65 atoms): 342 to 408 s each on 16 vCPUs (AMD EPYC).", "elastic bands in r²SCAN and then in HSE06, with their ends' relaxations, in our DFT code, 4 runs (65 atoms): 1,566 to 3,313 s each on 16 vCPUs (AMD EPYC).", "elastic bands in r²SCAN and then in HSE06, with their ends' relaxations, in our DFT code (65 atoms): 2,016 s on 32 vCPUs (AMD EPYC).", "HSE06 single point, in our DFT code (65 atoms): 275 s on 16 vCPUs (AMD EPYC).", "r²SCAN single points that test a closed shell against spin-polarised states, in our DFT code (217 atoms): 777 s on 32 vCPUs (AMD EPYC).", "r²SCAN and HSE06 single points that test a closed shell against spin-polarised states, in our DFT code, 2 runs (65 atoms): 1,740 to 1,905 s each on 16 vCPUs (AMD EPYC)."]}